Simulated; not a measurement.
{"formula": "Ba2Cu3O4Cl2", "space_group": "I4/mmm", "property": "sound speeds, the Debye temperature, and rough estimates of the thermal conductivity", "method": {"name": "Christoffel's equation for sound, starting from the crystal as relaxed in r²SCAN+U (U = 3 eV on Cu)", "program": "dft", "run_in": "r²SCAN+U", "by_quantity": ["Debye temperature, longitudinal speed of sound, transverse speed of sound: r²SCAN+U, from the elastic constants"], "in_general": "The elastic constants, from strained cells in the ground state's own method, give the speeds and the Debye temperature. Cahill's model gives the conductivity of a glass, and Slack's formula a rough one for the crystal, with no scattering calculated and the anharmonicity guessed from Poisson's ratio. In our test on 51 measured crystals, with r²SCAN's elastic constants, Slack's was typically off by a factor of 2.6, either way. The ground state's own program gives the stresses. Our own scripts fit the elastic constants to them, and apply the published formulas."}, "values": {"longitudinal_sound_speed_of_a_polycrystal_in_km/s": 4.46, "shear_sound_speed_of_a_polycrystal_in_km/s": 2.41, "Debye_mean_of_the_sound_speeds_in_km/s": 2.48, "highest_sound_speed_in_any_direction_in_km/s": 6.31, "lowest_sound_speed_in_any_direction_in_km/s": 1.85, "acoustic_impedance_of_a_polycrystal_in_MRayl": 20.9, "Debye_temperature_from_the_elastic_constants_in_K": 275, "least_lattice_thermal_conductivity_at_300_K_by_Cahill's_model_in_W/(m_K)": 0.67, "lattice_thermal_conductivity_at_300_K_by_Slack's_formula_in_W/(m_K)": 2.1}, "structure": {"cell": {"a": 5.514, "c": 14.014}, "sites": [["Ba", "4e", 0, 0, 0.3621], ["Cu", "2a", 0, 0, 0], ["Cu", "4c", 0, 0.5, 0], ["O", "8h", 0.2481, 0.2481, 0], ["Cl", "4d", 0, 0.5, 0.25]], "relaxed_in": "r²SCAN+U (U = 3 eV on Cu)", "starting_structure": "a measured one from the Crystallography Open Database"}, "notes_on_the_results": {"notes": ["Sound, from the elastic constants by the DFT code's r²SCAN+U: in a polycrystal 4.46 km/s lengthwise and 2.41 in shear, from a bulk modulus of 56.8 GPa, a shear modulus of 27.2 GPa and a density of 4.68 g/cm³. Its acoustic impedance is 20.9 MRayl.", "The three waves' speeds in km/s are 6.31, 2.81 and 1.85 along a; 2.88, 1.85 and 1.85 along c. Over all directions they range from 1.85 to 6.31.", "Debye temperature: 275 K, from a mean speed of 2.48 km/s, which is over the single crystal's directions and weights the slowest waves most.", "Cahill's model gives 0.67 W/(m K) at 300 K for the conductivity that its lattice would have as a glass, which is roughly the least that it could have.", "Slack's formula gives 2.1 W/(m K) at 300 K, for 11 atoms in the primitive cell and a Grüneisen parameter of 1.73, which is only guessed from Poisson's ratio, 0.29. No scattering of phonons was calculated."]}, "run_times": {"this_calculation": ["r²SCAN+U relaxation in a fixed cell for the elastic constants, 7 runs (11 atoms, 12×12×12 k-mesh, spin-polarised): from 7.0 min to 14 min (both of those: 5 steps) on 16 vCPUs, summing to 75 min."]}}